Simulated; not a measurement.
{"formula": "Ba2CrSbO6", "space_group": "Fm-3m", "property": "band gap", "method": {"name": "HSE06, without phonons or spin–orbit coupling, but for the values that name the coupling", "program": "dft", "known_error": "In our tests on 44 magnetic insulators of 3d metals, HSE06 missed the measured gap, mostly an edge of absorption, by 0.7 eV on average, and was usually too wide."}, "notes": ["Whether the gap is direct is judged in the zone of the magnetic cell, which is twice as large as the crystal's primitive cell and folds its bands.", "Excitations within a partly filled d shell can absorb light far below this gap.", "That is with the moments along c, and is only an estimate, since a magnet's band edges may be other states in the two methods.", "The remaining notes are on the crystal's structure and ground state.", "r²SCAN+U can choose the wrong magnetic order, or give one to a crystal that really has none."], "structure": {"cell": {"a": 8.066}, "sites": [["Ba", "8c", 0.25, 0.25, 0.25], ["Cr", "4a", 0, 0, 0], ["Sb", "4b", 0.5, 0.5, 0.5], ["O", "24e", 0.2523, 0, 0]], "relaxed_in": "r²SCAN+U (U = 1 eV on Cr)", "starting_structure": "a calculated one from the Alexandria database"}, "values": {"band_gap_eV": 2.93, "gap_type": "direct", "least_direct_gap_eV": 2.93, "band_gap_with_spin_orbit_eV": 2.93, "sizes_of_the_largest_moments_within_atomic_spheres_μB": {"Cr": 2.49}}, "ground_state": {"method": "r²SCAN+U", "program": "dft", "energy_above_hull_meV_per_atom": 0, "band_gap_eV": 1.6, "band_gap_with_spin_orbit_eV": 1.6, "magnetic_order": "antiferromagnetic"}, "notes_on_the_results": {"notes": ["Spin–orbit coupling doesn't change the gap in r²SCAN+U on this structure, and so is taken not to change HSE06's."]}, "run_times": {"this_property": ["HSE06 single point (20 atoms, 32 k-points, spin-polarised): 25 s on 16 vCPUs (AMD EPYC)."]}}